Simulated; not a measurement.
{"formula": "Hf2FePt", "space_group": "P4/mmm", "property": "plasma frequency and Fermi velocity", "method": {"name": "r²SCAN", "program": "The DFT code and BoltzTraP2 26.3.1", "known_error": "In our tests on 28 metals, its plasma frequencies missed the measured ones by 13% in the median and were mostly too high, most of all in the magnets Fe and FeSn, at 1.7 and 2.6 times the measured."}, "notes": ["BoltzTraP2 interpolated the bands from 256 irreducible k-points. The sums over the Fermi surface are at 300 K, without spin–orbit coupling. The plasma frequency is Drude's, unscreened. All electrons are taken to have one mean free path λ, which isn't calculated. Correlations that make electrons heavier are left out.", "These are the figures of the magnetic order that is given, and can change much with that order.", "The remaining notes are on the crystal's structure and ground state.", "r²SCAN puts the magnetic metals Cr, Fe and Co too low in energy beside many of their compounds, so one that has been made can seem unstable, most of all where that element is among its competing phases.", "r²SCAN can give a metal moments that are too large, or that the real one lacks, and can choose the wrong order."], "values": {"plasma_frequency_eV": 5.23, "rms_fermi_velocity_1e5_m_per_s": 5.48, "resistivity_times_mean_free_path_1e-16_ohm_m2": 10.5, "lowest_plasma_frequency_eV": 4.66, "highest_plasma_frequency_eV": 5.49, "resistivity_times_mean_free_path_along_best_axis_1e-16_ohm_m2": 9.61, "resistivity_times_mean_free_path_along_worst_axis_1e-16_ohm_m2": 13.0, "spin_polarisation_of_current_percent": 29}, "structure": {"cell": {"a": 3.264, "c": 6.405}, "sites": [["Hf", "2g", 0, 0, 0.2379], ["Fe", "1c", 0.5, 0.5, 0], ["Pt", "1d", 0.5, 0.5, 0.5]], "relaxed_in": "r²SCAN", "starting_structure": "a calculated one from the Alexandria database"}, "ground_state": {"method": "r²SCAN", "program": "dft", "energy_above_hull_meV_per_atom": 86, "magnetic_order": "ferromagnetic"}, "notes_on_the_results": {"notes": ["The plasma frequency is 5.49 eV in the ab plane and 4.66 along c, with a root mean square of 5.23.", "The resistivity times λ is 9.61 × 10⁻¹⁶ Ω m² in the ab plane and 13.0 along c, with a harmonic mean of 10.5.", "The mean plasma frequency is 4.21 eV for the majority spin and 3.11 eV for the minority spin, which add in squares. In these sums the two spins have 0.36 and 0.23 states per eV and atom, with root-mean-square velocities of 5.66 and 5.18 × 10⁵ m/s. With one relaxation time, the current's spin polarisation is 29%, in favour of the majority spin."]}, "run_times": {"this_property": ["r²SCAN single point with band energies, 3 runs (4 atoms, 3,200 k-points, spin-polarised): from 13 s (bands at 108 k-points) to 37 s (bands at 320 k-points) on 16 vCPUs, summing to 63 s.", "BoltzTraP2, band interpolation and Boltzmann transport, 2 runs (4 atoms, 9 bands): 13 s (108 irreducible k-points) and 16 s (256 irreducible k-points) on 4 vCPUs (AMD EPYC).", "Together these used 19 vCPU-minutes."]}}